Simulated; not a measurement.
{"material": "amorphous Ti₆₀Nb₂₆Hf₁₄ oxide", "family": "optical oxide films and glasses", "design": {"base": "Ti", "second": "Hf", "second_percent": 14, "third": "Nb", "third_percent": 26, "fourth": null, "fourth_percent": 0}, "nominal_atomic_percent": {"Hf": 4.47, "Nb": 8.31, "O": 68.05, "Ti": 19.17}, "method": "One cell of this glass, which learned potentials quenched from the melt and DFT then relaxed. One cell's values scatter about the glass's. Springs kept the hot anions from pairing. So fast a quench leaves more disorder than a real glass has, and the composition may really crystallise or unmix. VASP then calculated the cells in r²SCAN+rVV10 at one k-point, without spin. A learned potential proposes how the ions follow a strain or a field, and directions in which it slides are pinned. That can leave one cell's modulus a fifth too high. The moduli are Voigt's averages, an upper bound. Neighbours are counted within 1.32 times the cation's usual distance to its three nearest anions, and their means are over the cations. The mean bond length averages each kind of bond's median. The formation energy is from the elements' crystals and molecules, with no correction. The electrons' responses are plain r²SCAN's. The spectrum is of independent electrons on a finer mesh, with the empty bands raised by HSE06's shift. Tauc's line is fitted where α is 30,000 to 200,000 per cm, and no gap is given where it ends well below the cells' lowest transitions. The index is at 633 nm, from ε∞ in a finite field, with that spectrum's dispersion.", "check_against_measurements": {"summary": "Against measurements on dense films and bulk glasses of oxides and oxynitrides, this method's mean error, and its root-mean-square error in a change, were: density 1% low and 5% (45 cases); Young's modulus 18% low and 21% (29 cases); index 1% high and 3% (34 cases); dielectric constant κ 3% low and 37% (76 cases); Tauc gap 13% low and 23% (31 cases, and 1 with no value). Over amorphous materials of all sorts, they were 1% high and 2% for 50 bond lengths, and 1% high and 13% for 53 coordination numbers. No formation energy or thermal conductivity was compared.", "properties": {"density": {"bar": "met", "least_change_taken_as_resolved": "12%"}, "Young's modulus": {"bar": "missed, with an error in a change of 21% (23% among films), against a bar of 11% and 64% for predicting no change", "least_change_taken_as_resolved": "26%"}, "refractive index": {"bar": "missed, with an error in a change of 4.1% among films, against a bar of 3.5% and 19% for predicting no change", "least_change_taken_as_resolved": "7%"}, "dielectric constant κ": {"bar": "missed, with an error in a change of 37% (45% among films), against a bar of 15% and 90% for predicting no change", "least_change_taken_as_resolved": "57%"}, "Tauc gap": {"bar": "missed, with an error in a change of 23%, against a bar of 9% and 39% for predicting no change", "least_change_taken_as_resolved": "26%"}, "mean bond length": {"bar": "missed, with an error in a change of 2.7% among films, against a bar of 2% and 22% for predicting no change", "least_change_taken_as_resolved": "4%"}, "mean coordination number": {"bar": "missed, with an error in a change of 13% (15% among films), against a bar of 10% and 69% for predicting no change", "least_change_taken_as_resolved": "17%"}}}, "atoms_in_the_cell": {"Hf": 5, "Nb": 8, "O": 68, "Ti": 19}, "density_g_per_cm3": 5.096, "youngs_modulus_gpa": 110.939, "mean_coordination": 5.969, "mean_bond_length_angstrom": 1.995, "formation_energy_ev_per_atom": -3.242, "static_dielectric_constant": 24.768, "refractive_index": 2.341, "tauc_gap_ev": 4.044, "bulk_modulus_gpa": 92.576, "shear_modulus_gpa": 42.66, "electronic_dielectric_constant": 5.186, "hse06_gap_between_levels_at_gamma_ev": 4.088, "failures": [], "structure_from_the_learned_potential": {"cubic_cell_side_angstrom": 10.585, "positions_angstrom": {"Hf": [[9.384, 5.294, 3.316], [0.969, 6.639, 0.758], [4.213, 1.364, 3.496], [7.351, 0.194, 1.447], [7.641, 2.407, 8.834]], "Nb": [[2.226, 1.636, 6.116], [0.879, 7.065, 7.887], [3.433, 6.449, 5.237], [0.163, 2.819, 0.736], [2.323, 4.139, 3.137], [1.193, 10.428, 1.466], [4.236, 3.762, 7.427], [8.429, 5.365, 6.802]], "O": [[9.631, 7.387, 7.255], [4.622, 6.609, 10.415], [3.067, 0.174, 4.951], [0.066, 4.806, 0.31], [8.745, 9.916, 2.658], [0.544, 1.459, 2.143], [5.785, 1.28, 4.933], [7.788, 2.081, 1.877], [5.982, 9.327, 6.89], [8.05, 4.826, 8.574], [0.421, 3.94, 2.657], [2.231, 3.507, 7.198], [8.378, 2.003, 4.811], [8.443, 9.289, 8.521], [10.584, 6.757, 2.592], [7.087, 3.67, 10.498], [8.601, 10.31, 5.941], [5.445, 0.406, 2.021], [1.245, 8.711, 6.734], [6.884, 0.874, 7.599], [9.343, 2.955, 10.075], [5.564, 7.506, 2.045], [0.683, 0.413, 5.531], [8.475, 4.788, 1.564], [5.45, 5.686, 8.015], [0.92, 9.485, 3.121], [0.28, 8.908, 8.9], [3.972, 7.521, 6.733], [5.352, 9.647, 10.292], [0.034, 0.7, 10.494], [1.728, 6.797, 9.489], [6.276, 7.994, 8.815], [7.742, 8.844, 0.492], [8.274, 7.126, 3.472], [7.396, 6.808, 6.374], [3.01, 0.154, 2.14], [5.061, 4.39, 0.988], [10.184, 8.615, 4.943], [3.755, 4.311, 9.318], [9.006, 2.67, 7.352], [0.053, 8.758, 0.909], [1.729, 5.1, 4.697], [5.841, 3.263, 8.466], [2.141, 0.85, 7.84], [4.146, 2.057, 6.737], [10.169, 0.422, 7.743], [9.596, 6.805, 10.127], [2.452, 5.06, 1.251], [2.651, 7.59, 1.474], [3.722, 5.551, 3.328], [2.353, 10.213, 10.401], [10.515, 5.216, 7.73], [6.529, 9.362, 4.23], [4.284, 1.768, 10.419], [2.023, 6.112, 6.744], [1.72, 2.765, 10.435], [0.509, 2.73, 5.734], [5.38, 6.897, 4.844], [5.604, 2.945, 3.195], [7.522, 4.345, 3.594], [9.692, 5.019, 5.324], [2.56, 7.891, 4.452], [7.084, 6.149, 10.502], [3.259, 2.75, 2.127], [2.853, 2.706, 4.448], [7.402, 0.746, 10.051], [4.272, 4.711, 5.853], [7.127, 4.118, 6.147]], "Ti": [[3.517, 3.383, 0.3], [4.116, 0.131, 0.509], [6.742, 10.486, 5.739], [9.756, 8.523, 3.191], [9.614, 1.533, 6.126], [0.933, 0.087, 8.978], [6.835, 3.62, 1.88], [5.713, 7.306, 7.152], [0.884, 4.49, 6.333], [9.809, 9.239, 6.92], [3.931, 6.406, 1.574], [1.555, 9.394, 4.95], [6.115, 7.685, 0.07], [9.318, 8.559, 10.117], [6.882, 2.984, 4.721], [8.81, 4.95, 10.341], [6.735, 9.949, 8.708], [5.757, 4.909, 9.73], [6.482, 7.672, 3.686]]}}, "structure_relaxed_by_dft": {"cubic_cell_side_angstrom": 10.579, "positions_angstrom": {"Hf": [[9.365, 5.283, 3.312], [0.975, 6.62, 0.766], [4.209, 1.359, 3.494], [7.33, 0.189, 1.446], [7.644, 2.396, 8.822]], "Nb": [[2.231, 1.656, 6.112], [0.846, 7.072, 7.926], [3.398, 6.444, 5.248], [0.158, 2.81, 0.728], [2.323, 4.137, 3.143], [1.185, 10.411, 1.456], [4.262, 3.759, 7.413], [8.413, 5.369, 6.793]], "O": [[9.592, 7.384, 7.266], [4.617, 6.61, 10.409], [3.069, 0.185, 4.945], [0.074, 4.792, 0.298], [8.751, 9.902, 2.622], [0.547, 1.458, 2.134], [5.807, 1.263, 4.901], [7.747, 2.068, 1.896], [5.981, 9.301, 6.891], [8.064, 4.799, 8.568], [0.412, 3.951, 2.661], [2.255, 3.526, 7.19], [8.397, 2.044, 4.795], [8.448, 9.301, 8.521], [10.563, 6.756, 2.586], [7.081, 3.658, 10.493], [8.588, 10.324, 5.927], [5.428, 0.402, 2.029], [1.217, 8.721, 6.732], [6.862, 0.866, 7.602], [9.325, 2.94, 10.074], [5.571, 7.486, 2.056], [0.698, 0.437, 5.51], [8.476, 4.755, 1.56], [5.494, 5.675, 8.009], [0.908, 9.473, 3.115], [0.287, 8.891, 8.892], [3.941, 7.488, 6.789], [5.368, 9.646, 10.304], [0.044, 0.691, 10.466], [1.744, 6.785, 9.496], [6.276, 7.988, 8.81], [7.737, 8.825, 0.472], [8.268, 7.114, 3.475], [7.379, 6.794, 6.318], [3.0, 0.15, 2.14], [5.061, 4.396, 0.999], [10.17, 8.623, 4.946], [3.785, 4.294, 9.313], [9.012, 2.649, 7.345], [0.073, 8.74, 0.883], [1.728, 5.097, 4.702], [5.855, 3.257, 8.469], [2.162, 0.872, 7.836], [4.177, 2.06, 6.709], [10.183, 0.406, 7.719], [9.61, 6.795, 10.089], [2.458, 5.055, 1.241], [2.65, 7.583, 1.495], [3.716, 5.54, 3.329], [2.354, 10.202, 10.396], [10.508, 5.21, 7.759], [6.546, 9.34, 4.228], [4.281, 1.768, 10.447], [1.969, 6.151, 6.726], [1.72, 2.767, 10.411], [0.524, 2.745, 5.732], [5.329, 6.93, 4.872], [5.579, 2.953, 3.2], [7.475, 4.382, 3.596], [9.684, 5.039, 5.328], [2.573, 7.914, 4.456], [7.09, 6.142, 10.481], [3.239, 2.744, 2.128], [2.863, 2.715, 4.45], [7.405, 0.741, 10.052], [4.259, 4.733, 5.852], [7.119, 4.095, 6.154]], "Ti": [[3.492, 3.387, 0.31], [4.103, 0.123, 0.515], [6.738, 10.484, 5.754], [9.738, 8.508, 3.196], [9.629, 1.54, 6.096], [0.954, 0.081, 8.948], [6.809, 3.628, 1.881], [5.694, 7.312, 7.128], [0.886, 4.502, 6.357], [9.8, 9.23, 6.897], [3.937, 6.4, 1.583], [1.554, 9.398, 4.934], [6.106, 7.67, 0.066], [9.312, 8.553, 10.101], [6.875, 2.983, 4.71], [8.807, 4.948, 10.327], [6.736, 9.933, 8.721], [5.76, 4.887, 9.715], [6.475, 7.654, 3.707]]}}, "run_times": ["melt and quench on the learned potential PET-MAD-S 1.6, 6 runs (97 to 100 atoms): 7,473 to 8,777 s each on 4 vCPUs (AMD EPYC).", "r²SCAN+rVV10 relaxation in VASP, 6 runs (97 to 100 atoms): 359 to 3,126 s each on 16 vCPUs (AMD EPYC, Intel Xeon).", "r²SCAN response to a field in VASP, 4 runs (97 to 100 atoms): 1,277 to 3,351 s each on 16 vCPUs (AMD EPYC, Intel Xeon).", "r²SCAN+rVV10 force constants in VASP, 4 runs (97 to 100 atoms): 609 to 2,626 s each on 16 vCPUs (AMD EPYC, Intel Xeon).", "r²SCAN+rVV10 elastic constants in VASP, 5 runs (97 to 100 atoms): 923 to 1,099 s each on 16 vCPUs (AMD EPYC, Intel Xeon).", "HSE06 levels in VASP, 4 runs (97 to 100 atoms): 223 to 320 s each on 16 vCPUs (AMD EPYC, Intel Xeon).", "r²SCAN optical spectrum in VASP, 4 runs (97 to 100 atoms): 583 to 724 s each on 16 vCPUs (AMD EPYC, Intel Xeon).", "r²SCAN+rVV10 elastic constants in VASP, with no result: 1,187 s on 16 vCPUs (Intel Xeon)."]}